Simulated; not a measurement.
{"material": "amorphous Sn₇₄Si₁₀Al₉W₇ oxide", "family": "amorphous oxide semiconductors", "design": {"base": "Sn", "second": "Si", "second_percent": 10, "third": "W", "third_percent": 7, "fourth": "Al", "fourth_percent": 9}, "nominal_atomic_percent": {"Al": 2.98, "O": 66.94, "Si": 3.31, "Sn": 24.46, "W": 2.31}, "method": "One cell of this glass, which learned potentials quenched from the melt and DFT then relaxed. One cell's values scatter about the glass's. Springs kept the hot anions from pairing. So fast a quench leaves more disorder than a real glass has, and the composition may really crystallise or unmix. VASP then calculated the cells in r²SCAN+rVV10 at one k-point, without spin. A cell counts as relaxed if no force is over 0.15 eV/Å. A learned potential proposes how the ions follow a strain or a field, and directions in which it slides are pinned. That can leave one cell's modulus a fifth too high. The moduli are Voigt's averages, an upper bound. Neighbours are counted within 1.32 times the cation's usual distance to its three nearest anions, and their means are over the cations. The mean bond length averages each kind of bond's median. The formation energy is from the elements' crystals and molecules, whose runs had their own cutoff and k-meshes, with no correction. The electrons' responses are plain r²SCAN's. ε∞ is from our DFT code, by perturbation theory on a 3×3×3 mesh, with the cells as VASP had relaxed them. The ions' part of κ is VASP's, with Born charges from a finite field at one k-point. The spectrum is VASP's, of independent electrons on a 3×3×3 mesh, with the empty bands raised by HSE06's shift. Tauc's line is fitted where α is 30,000 to 200,000 per cm, and no gap is given where it ends well below the cells' lowest transitions. The index is at 633 nm, from our DFT code's ε∞, with that spectrum's dispersion.", "check_against_measurements": {"summary": "Against measurements on dense films and bulk glasses of oxides and oxynitrides, this method's mean error, and its root-mean-square error in a change, were: density 1% low and 5% (45 cases); Young's modulus 18% low and 21% (29 cases); index 1% high and 3% (34 cases); dielectric constant κ 3% low and 37% (76 cases); Tauc gap 13% low and 23% (31 cases, and 1 with no value). Over amorphous materials of all sorts, they were 1% high and 2% for 50 bond lengths, and 1% high and 13% for 53 coordination numbers. No formation energy or thermal conductivity was compared. Those cases had ε∞ from VASP's finite field at one k-point, so the index and κ with our DFT code's ε∞ haven't been compared with measurements.", "properties": {"density": {"bar": "met", "least_change_taken_as_resolved": "12%"}, "Young's modulus": {"bar": "missed, with an error in a change of 21% (23% among films), against a bar of 11% and 64% for predicting no change", "least_change_taken_as_resolved": "26%"}, "refractive index": {"bar": "missed, with an error in a change of 4.1% among films, against a bar of 3.5% and 19% for predicting no change", "least_change_taken_as_resolved": "7%"}, "dielectric constant κ": {"bar": "missed, with an error in a change of 37% (45% among films), against a bar of 15% and 90% for predicting no change", "least_change_taken_as_resolved": "57%"}, "mean bond length": {"bar": "missed, with an error in a change of 2.7% among films, against a bar of 2% and 22% for predicting no change", "least_change_taken_as_resolved": "4%"}, "mean coordination number": {"bar": "missed, with an error in a change of 13% (15% among films), against a bar of 10% and 69% for predicting no change", "least_change_taken_as_resolved": "17%"}}}, "atoms_in_the_cell": {"Al": 2, "O": 66, "Si": 3, "Sn": 24, "W": 3}, "density_g_per_cm3": 5.791, "youngs_modulus_gpa": 110.584, "mean_coordination": 5.406, "mean_bond_length_angstrom": 2.002, "formation_energy_ev_per_atom": -1.949, "static_dielectric_constant": 11.692, "refractive_index": 1.988, "tauc_gap_ev": 3.306, "bulk_modulus_gpa": 78.596, "shear_modulus_gpa": 43.692, "electronic_dielectric_constant": 3.794, "hse06_gap_between_levels_at_gamma_ev": 3.007, "failures": [], "structure_from_the_learned_potential": {"cubic_cell_side_angstrom": 10.986, "positions_angstrom": {"Al": [[5.179, 0.964, 10.091], [2.534, 10.312, 10.04]], "O": [[2.746, 10.16, 5.387], [6.921, 1.223, 10.494], [7.39, 3.535, 2.066], [10.104, 8.064, 5.58], [0.219, 10.035, 1.695], [6.019, 7.464, 1.556], [5.105, 1.406, 1.226], [1.278, 5.049, 3.439], [1.233, 8.03, 3.681], [7.38, 8.41, 4.914], [6.923, 6.924, 9.118], [10.568, 2.605, 9.173], [8.518, 3.727, 10.545], [0.998, 6.112, 8.319], [1.37, 2.812, 5.097], [9.584, 10.887, 10.039], [5.845, 6.025, 6.529], [8.537, 5.817, 1.191], [9.469, 5.473, 3.959], [1.711, 3.409, 8.092], [4.779, 2.955, 6.946], [1.776, 0.865, 10.0], [9.075, 8.379, 0.41], [9.738, 2.656, 5.944], [7.173, 2.285, 6.162], [2.608, 6.799, 1.519], [7.737, 10.633, 1.915], [1.672, 7.798, 6.41], [0.382, 5.388, 5.89], [4.723, 5.476, 2.776], [9.136, 7.798, 2.952], [6.516, 1.484, 3.608], [8.485, 0.11, 5.647], [7.927, 9.199, 7.781], [5.952, 4.955, 0.025], [0.063, 4.216, 0.491], [8.656, 1.106, 7.942], [3.24, 3.746, 1.299], [5.12, 10.321, 3.018], [2.666, 0.85, 2.696], [4.583, 4.933, 8.681], [6.946, 3.663, 8.435], [3.812, 7.312, 4.352], [8.579, 6.271, 6.283], [3.17, 9.222, 1.869], [0.114, 10.948, 7.329], [5.49, 0.229, 5.797], [2.563, 9.795, 8.329], [6.982, 6.105, 3.872], [0.335, 10.982, 4.461], [9.605, 5.441, 8.791], [5.016, 0.298, 8.511], [10.332, 2.975, 2.973], [3.244, 5.111, 5.65], [5.738, 3.832, 4.589], [0.011, 6.81, 1.278], [2.552, 1.268, 6.903], [9.133, 1.681, 0.901], [5.243, 8.885, 6.962], [1.664, 8.821, 10.516], [10.726, 8.343, 8.347], [3.698, 7.407, 9.093], [2.134, 5.143, 10.399], [3.835, 2.037, 4.809], [4.045, 10.685, 10.915], [4.693, 2.679, 9.643]], "Si": [[8.634, 1.572, 6.346], [9.417, 7.214, 1.453], [5.355, 3.524, 8.339]], "Sn": [[4.024, 4.408, 10.606], [7.669, 5.194, 9.518], [1.675, 4.982, 1.487], [1.276, 8.382, 1.542], [8.747, 1.836, 9.812], [4.271, 7.533, 2.382], [6.963, 9.845, 6.188], [9.35, 3.716, 1.463], [5.08, 5.715, 4.791], [2.044, 0.953, 4.647], [0.43, 4.49, 9.413], [5.289, 7.114, 8.03], [10.667, 3.931, 4.635], [1.839, 7.9, 8.623], [2.839, 3.31, 6.406], [1.043, 1.443, 8.31], [7.119, 1.497, 1.617], [0.766, 9.254, 5.255], [6.548, 5.497, 1.881], [1.886, 6.427, 4.822], [9.405, 10.278, 0.988], [10.321, 6.667, 7.208], [3.951, 10.534, 7.044], [9.598, 10.033, 8.222]], "W": [[4.021, 0.007, 1.9], [8.52, 6.979, 4.581], [5.73, 2.114, 5.039]]}}, "structure_relaxed_by_dft": {"cubic_cell_side_angstrom": 10.963, "positions_angstrom": {"Al": [[5.161, 0.959, 10.089], [2.529, 10.277, 10.021]], "O": [[2.744, 10.147, 5.352], [6.91, 1.229, 10.468], [7.384, 3.532, 2.072], [10.081, 8.047, 5.571], [0.218, 10.025, 1.706], [6.001, 7.448, 1.518], [5.092, 1.404, 1.196], [1.286, 5.052, 3.44], [1.221, 8.032, 3.68], [7.345, 8.398, 4.87], [6.923, 6.912, 9.113], [10.545, 2.587, 9.149], [8.513, 3.712, 10.529], [1.005, 6.09, 8.295], [1.363, 2.819, 5.089], [9.558, 10.861, 10.024], [5.843, 6.037, 6.517], [8.518, 5.814, 1.172], [9.441, 5.447, 3.935], [1.714, 3.398, 8.082], [4.772, 2.936, 6.927], [1.763, 0.852, 9.98], [9.067, 8.373, 0.391], [9.741, 2.64, 5.936], [7.173, 2.276, 6.143], [2.602, 6.783, 1.516], [7.697, 10.596, 1.904], [1.676, 7.796, 6.405], [0.379, 5.387, 5.881], [4.708, 5.455, 2.766], [9.124, 7.793, 2.94], [6.509, 1.487, 3.593], [8.471, 0.088, 5.625], [7.89, 9.17, 7.76], [5.942, 4.927, 0.03], [0.06, 4.209, 0.483], [8.644, 1.09, 7.921], [3.216, 3.717, 1.292], [5.1, 10.335, 3.055], [2.627, 0.855, 2.657], [4.577, 4.922, 8.661], [6.938, 3.64, 8.427], [3.817, 7.309, 4.343], [8.553, 6.274, 6.268], [3.165, 9.205, 1.882], [0.117, 10.882, 7.305], [5.473, 0.24, 5.783], [2.562, 9.765, 8.312], [6.97, 6.095, 3.85], [0.317, 0.024, 4.452], [9.584, 5.406, 8.76], [4.992, 0.312, 8.495], [10.348, 2.968, 2.96], [3.242, 5.104, 5.639], [5.734, 3.838, 4.586], [0.015, 6.789, 1.279], [2.542, 1.26, 6.886], [9.122, 1.67, 0.917], [5.223, 8.864, 6.944], [1.658, 8.793, 10.503], [10.686, 8.308, 8.355], [3.692, 7.391, 9.093], [2.128, 5.147, 10.374], [3.822, 2.044, 4.774], [4.038, 10.638, 10.895], [4.669, 2.67, 9.632]], "Si": [[8.628, 1.554, 6.323], [9.398, 7.203, 1.437], [5.342, 3.502, 8.326]], "Sn": [[4.009, 4.403, 10.587], [7.657, 5.174, 9.508], [1.663, 4.974, 1.487], [1.271, 8.37, 1.551], [8.729, 1.831, 9.788], [4.262, 7.508, 2.368], [6.937, 9.816, 6.158], [9.34, 3.71, 1.47], [5.075, 5.709, 4.785], [2.037, 0.966, 4.619], [0.435, 4.472, 9.389], [5.283, 7.106, 8.031], [10.648, 3.93, 4.627], [1.834, 7.877, 8.609], [2.834, 3.304, 6.395], [1.034, 1.422, 8.285], [7.104, 1.497, 1.614], [0.755, 9.262, 5.259], [6.54, 5.479, 1.878], [1.887, 6.433, 4.818], [9.384, 10.266, 1.001], [10.297, 6.648, 7.196], [3.938, 10.516, 7.023], [9.563, 9.994, 8.218]], "W": [[4.009, 0.009, 1.901], [8.503, 6.967, 4.56], [5.715, 2.112, 5.032]]}}, "run_times": ["melt and quench on the learned potential PET-MAD-S 1.6, 6 runs (97 to 102 atoms): 1,895 to 4,692 s each on 16 vCPUs (AMD EPYC, Intel Xeon).", "r²SCAN response to a field in our DFT code, 4 runs (97 to 102 atoms): 28 to 32 s each on one H100."]}